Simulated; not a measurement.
{"formula": "Ca3SbBO3", "space_group": "P6_3/mmc", "property": "self-trapping of a carrier as a small polaron", "of": {"carrier": "electron"}, "method": {"name": "r²SCAN supercell at one k-point, searched from several distortions in PBEsol, with the carrier's self-interaction avoided by taking its energy from an orbital of the distorted, neutral cell and its forces from a run with a twentieth of it", "program": "VASP 6.6.1, with our DFT code for the permittivities", "known_error": "In 34 cases in oxides and halides, of which only three were free holes, it agreed with measurement on whether a carrier traps itself."}, "notes": ["A starting distortion around a single atom was calculated for Ca, and for no other element.", "Only a few of the crystal's bonds and sites were distorted, so a trap elsewhere isn't ruled out.", "The values leave out spin–orbit coupling.", "The remaining notes are on the crystal's structure and ground state.", "The gap in r²SCAN is typically 20 to 30% too narrow, by our tests.", "With spin–orbit coupling a gap in r²SCAN is usually too narrow, so it needn't be nearer the real one than the gap without."], "values": {"trapping_energy_eV": 0.0}, "structure": {"cell": {"a": 5.132, "c": 12.781}, "sites": [["Ca", "2b", 0, 0, 0.25], ["Ca", "4f", "1/3", "2/3", 0.6135], ["Sb", "2a", 0, 0, 0], ["B", "2c", "1/3", "2/3", 0.25], ["O", "6h", 0.4879, 0.9758, 0.25]], "relaxed_in": "r²SCAN", "starting_structure": "a calculated one, made by putting other elements into a structure from the Materials Project or the Crystallography Open Database and relaxing it with the learned potential PET-OMat"}, "ground_state": {"method": "r²SCAN", "program": "our DFT code", "energy_above_hull_meV_per_atom": 0, "magnetic_order": "none"}, "notes_on_the_results": {"notes": ["The supercell has 64 atoms, and its images lie 10.3 Å apart. In that cell, at one mean-value k-point, away from Γ, VASP relaxed three starting distortions with PBEsol, in which none bound the electron, and then the likeliest of them with r²SCAN. In r²SCAN, at that k-point, the undistorted cell's lowest empty orbital is 84% on Ca, 9% on Sb and 7% on O, counting only what lies within spheres about the atoms, which would miss much of it if it is s-like.", "No self-trapped electron was found. From the likeliest starting structure it spread too far to count as localised in both functionals, even when the forces that it exerts on the atoms were artificially increased. So the trapping energy is given as 0. A large polaron, wider than the cell, isn't ruled out."]}, "run_times": {"this_property": ["Our DFT code, r²SCAN single point (16 atoms, 50 k-points): 10 s on 4 vCPUs (Intel Xeon).", "Our DFT code, r²SCAN DFPT Γ-point phonons, permittivity and Born charges with their ground state (16 atoms, 81 k-points, further k-points of its own for the field's response): 46 s on 16 vCPUs (AMD EPYC).", "pydefect, finite-size charge corrections, 2 runs: 2 s each on 4 vCPUs (Intel Xeon)."]}}